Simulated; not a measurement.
{"formula": "Ba2UOsO8", "space_group": "P-1", "property": "effective masses", "method": {"name": "r²SCAN without spin–orbit coupling or phonons, as the bare bands' conductivity masses, averaged over each edge's carriers at 300 K", "program": "The DFT code and BoltzTraP2 26.3.1"}, "notes": ["A carrier's mass is the harmonic mean over directions.", "The distance to the next band is the least at one k-point, among the states within 0.1 eV of the edge.", "A density-of-states mass gives the effective density of states at 300 K, and can lie under the conductivity mass where a band isn't parabolic.", "In reality an actinide's 5f bands are much changed by spin–orbit coupling and by correlation, which are left out, so the figures for any edge that is made of them are only a rough guide.", "Coordinates of k are in the reciprocal axes of the conventional cell.", "The remaining notes are on the crystal's structure and ground state.", "Where empty 5f levels set the gap, that in r²SCAN can be far narrower than a hybrid functional's, and we haven't tested it against measurement."], "caution": "Some of these results are doubtful; see the notes after them.", "structure": {"cell": {"a": 6.041, "b": 6.304, "c": 6.485, "alpha": 76.56, "beta": 66.71, "gamma": 77.4}, "sites": [["Ba", "2i", 0.3852, 0.3181, 0.3261], ["U", "1a", 0, 0, 0], ["Os", "1c", 0, 0.5, 0], ["O", "2i", 0.1899, 0.2092, 0.0775], ["O", "2i", 0.2088, 0.6658, 0.0682], ["O", "2i", 0.2041, 0.5197, 0.7114], ["O", "2i", 0.2379, 0.0178, 0.6977]], "relaxed_in": "r²SCAN", "starting_structure": "a calculated one from the Alexandria database"}, "values": {"electron_mass_mₑ": 5.8, "electron_masses_by_direction_mₑ": {"at 3° from [011]": 3.8, "at 8° from [01−1]": 5.8, "at 8° from the normal to the bc plane": 12}, "electron_density_of_states_mass_mₑ": 5.2, "effective_density_of_conduction_states_at_300_K_per_cm3": 2.9e+20, "conduction_bottom_at": "zone-boundary point k = (0.5, 0.5, 0)", "distance_to_the_next_conduction_band_eV": 0.05, "hole_mass_mₑ": 13, "hole_masses_by_direction_mₑ": {"at 20° from [01−1]": 9.0, "at 19° from a": 12, "at 21° from [10−1]": 39}, "hole_density_of_states_mass_mₑ": 13, "effective_density_of_valence_states_at_300_K_per_cm3": 1.2e+21, "valence_top_at": "zone-boundary point k = (0.5, 0.5, 0)", "distance_to_the_next_valence_band_eV": 1.24}, "ground_state": {"method": "r²SCAN", "program": "dft", "energy_above_hull_meV_per_atom": 67, "magnetic_order": "none"}, "notes_on_the_results": {"notes": ["The gap of these bands, 0.65 eV, is well under HSE06's with spin–orbit coupling, 1.82, so their edges may be other states than the real ones, or have other shapes."], "on_the_method": {"known_error": "We have no test on bands as narrow as its electrons' and holes', whose masses depend strongly on the functional, and whose real carriers often hop as small polarons."}}, "run_times": {"this_property": ["r²SCAN single point with band energies, 5 runs (12 atoms, 120 k-points): from 12 s (bands at 1 k-point) to 24 s (bands at 320 k-points) on 16 vCPUs (Intel Xeon), summing to 86 s.", "BoltzTraP2, band interpolation and Boltzmann transport (12 atoms, 3 bands, 389 irreducible k-points): 3 s on 4 vCPUs (AMD EPYC).", "Together these used 23 vCPU-minutes."]}}